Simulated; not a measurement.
{"formula": "Sr5FeTi4O15", "space_group": "C2/m", "property": "lattice thermal conductivity", "of": {"temperature_K": 300}, "method": {"name": "harmonic phonons by finite displacements in r²SCAN+U", "program": "Our DFT code for the forces and phonopy 4.13 for the interpolation, with our own scripts for the force constants and sums", "known_error": "In our tests of r²SCAN, 11 of 136 crystals with a measured structure had an imaginary mode, and in 7 crystals whose lowest mode was at 20i to 73i cm⁻¹, VASP's lay within 9 cm⁻¹ of it."}, "notes": ["Its magnetic state has less symmetry than its space group, as has any distortion that comes with it, which can split modes, and where it makes two kinds of one named point, the softer is listed.", "Wavevectors q are in the reciprocal axes of the conventional cell.", "The remaining notes are on the crystal's structure and ground state.", "In our tests on oxides, the gap in r²SCAN with a U missed measured ones by 0.5 eV on average, and was about as often too wide as too narrow.", "r²SCAN+U can choose the wrong magnetic order, or give one to a crystal that really has none."], "values": {"conductivity_W_per_m_K": null}, "structure": {"cell": {"a": 16.477, "b": 5.535, "c": 6.76, "beta": 105.37}, "sites": [["Sr", "2a", 0, 0, 0], ["Sr", "4i", 0.1983, 0, 0.7963], ["Sr", "4i", 0.4014, 0, 0.5997], ["Fe", "2c", 0, 0, 0.5], ["Ti", "4i", 0.2012, 0, 0.296], ["Ti", "4i", 0.4018, 0, 0.1021], ["O", "2b", 0, 0.5, 0], ["O", "4f", 0.25, 0.25, 0.5], ["O", "4i", 0.0949, 0, 0.4053], ["O", "4i", 0.297, 0, 0.1944], ["O", "8j", 0.0518, 0.2528, 0.703], ["O", "8j", 0.1486, 0.2497, 0.1041]], "relaxed_in": "r²SCAN+U (U = 2.5 eV on Fe and 1.4 eV on Ti)", "starting_structure": "a calculated one from the Alexandria database"}, "ground_state": {"method": "r²SCAN+U", "program": "our DFT code", "energy_above_hull_meV_per_atom": 17, "magnetic_order": "antiferromagnetic"}, "notes_on_the_results": {"notes": ["No conductivity was calculated, since the Boltzmann equation needs every phonon to be real.", "There are imaginary modes at 6 of the 8 wavevectors that were calculated. The lowest calculated mode is 198i cm⁻¹ at q = (0, 0, 1/2). It has 97% of its kinetic energy on O, and moves the atoms mostly along b. O moves furthest. So the crystal would distort at 0 K, unless zero-point motion prevents it. Heat can make such a structure stable, which harmonic phonons can't show."]}, "run_times": {"this_property": ["Our DFT code, r²SCAN+U single point, 328 runs (spin-polarised): from 2.6 min (50 atoms, 144 k-points) to 30 min (100 atoms, 72 k-points) on 16 vCPUs, summing to 41 h.", "Our DFT code, r²SCAN+U single point, 39 runs (100 atoms, 72 k-points, spin-polarised): 3.9 to 14 min each on 32 vCPUs, summing to 4.5 h.", "Our DFT code, PBEsol+U single point, 3 runs (50 atoms, spin-polarised): from 12 s (18 k-points) to 42 s (72 k-points) on 16 vCPUs (AMD EPYC), summing to 72 s.", "Our DFT code, PBEsol+U search for the lowest filling of the orbitals (50 atoms, 6 k-points, spin-polarised, light settings): 24 s on 4 vCPUs (AMD EPYC).", "Our DFT code, PBEsol+U relaxation (50 atoms, 36 k-points, spin-polarised, 13 steps): 2.1 min on 16 vCPUs (AMD EPYC).", "Our DFT code, PBEsol+U single point with band energies, 3 runs (50 atoms, 72 k-points, spin-polarised): from 47 s (bands at 15 k-points) to 2.0 min (bands at 155 k-points) on 16 vCPUs (AMD EPYC), summing to 4.2 min.", "Our DFT code, PBEsol+U DFPT permittivity and Born charges with their ground state (50 atoms, 60 k-points, further k-points of its own for the field's response, spin-polarised): 6.0 min on 16 vCPUs (AMD EPYC).", "phonopy, phonon spectrum and thermal properties from given force constants (25 atoms): 11 s on 4 vCPUs (AMD EPYC).", "phonopy, phonon density of states from given force constants (25 atoms): 5 s on 4 vCPUs (AMD EPYC).", "Together these used 808 vCPU-hours."]}}